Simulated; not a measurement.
{"formula": "CaPbMnBr6", "space_group": "P-31c", "property": "relaxed structure and formation energy", "method": {"name": "r²SCAN+U+rVV10 (U = 1.7 eV on Mn)", "program": "dft", "known_error": "On oxides and halides with a U in our tests, it missed measured formation enthalpies by 0.03 eV per atom and volumes by 2% on average. Its competing phases and elements may have used any of our builds. Put on one zero, their energies agreed within 0.13 meV per atom in nine of ten, but about one magnetic run in fifty ended in another state."}, "notes": ["A learned potential took the relaxation's first steps, and DFT finished it. No distortion of lower symmetry was looked for, except any that an order of spins or orbitals brings, so the crystal may be unstable against one.", "The values with spin–orbit coupling rest on a further run, with no atom moved and the spins started along c. All the others leave it out. In our tests on four compounds of Pb, formation energies lay 0.12 eV per atom below measured enthalpies on average without the coupling, and 0.03 below with it.", "The hull is built from a list of measured and predicted phases of these elements, in the same method. Most of those were relaxed by a learned potential and then loosely by DFT, which in a few left the potential's cell as it was.", "The energies of the metals with a U, and of O₂, F₂ and Cl₂, each have a shift that is fitted to measured formation enthalpies.", "Our list of phases has no other structure of this formula, so none was compared.", "In our tests on five chlorides and bromides, the gap in r²SCAN with a U was up to 1.5 eV too narrow.", "With spin–orbit coupling a gap in r²SCAN+U+rVV10 is usually too narrow, so it needn't be nearer the real one than the gap without.", "r²SCAN+U+rVV10 can choose the wrong magnetic order, or give one to a crystal that really has none."], "values": {"formation_energy_eV_per_atom": -1.507, "energy_above_hull_meV_per_atom": 31, "band_gap_eV": 3.54, "gap_is_direct": false, "least_direct_gap_eV": 3.55, "density_g_per_cm3": 4.58, "volume_Å3_per_atom": 31.47, "magnetic_order": "antiferromagnetic", "kind_of_order_is_decided_in_this_method": true, "net_moment_μB_per_formula_unit": 0.0, "formation_energy_with_spin_orbit_eV_per_atom": -1.472, "band_gap_with_spin_orbit_eV": 2.71, "dimensions_of_bonding": 3, "is_polar": false, "nearest_neighbours_Å": {"Mn–Br": 2.7, "Ca–Br": 2.87, "Pb–Br": 3.03}, "neighbours": {"Ca": "6 Br at 2.87 Å [CaBr₆ octahedron, angles 82 to 93°]", "Pb": "6 Br at 3.03 Å [PbBr₆ octahedron]", "Mn": "6 Br at 2.70 Å [MnBr₆ octahedron]", "Br": "1 Mn at 2.70 Å, 1 Ca at 2.87 Å and 1 Pb at 3.03 Å"}, "lowest_mixture_of_other_formulas": [{"formula": "PbBr2", "space_group": "Pnma", "share_of_atoms": 0.333, "formation_energy_eV_per_atom": -1.055, "structure_is_from": "the Materials Project"}, {"formula": "CaBr2", "space_group": "R-3m", "share_of_atoms": 0.333, "formation_energy_eV_per_atom": -2.298, "structure_is_from": "Alexandria"}, {"formula": "MnBr2", "space_group": "P-3m1", "share_of_atoms": 0.333, "formation_energy_eV_per_atom": -1.26}], "energy_above_that_mixture_meV_per_atom": 31}, "structure": {"cell": {"a": 7.121, "c": 12.899}, "sites": [["Ca", "2c", "1/3", "2/3", 0.25], ["Pb", "2b", 0, 0, 0], ["Mn", "2d", "2/3", "1/3", 0.25], ["Br", "12i", 0.0193, 0.3645, 0.6288]], "relaxed_in": "r²SCAN+U+rVV10 (U = 1.7 eV on Mn)", "before_relaxation": {"source": "a calculated one from the Alexandria database", "space_group": "P-31c", "cell": {"a": 7.188, "c": 13.176}, "sites": [["Ca", "2c", "1/3", "2/3", 0.25], ["Pb", "2b", 0, 0, 0], ["Mn", "2d", "2/3", "1/3", 0.25], ["Br", "12i", 0.0224, 0.3657, 0.6311]]}}, "notes_on_the_results": {"notes": ["Through its 6 Br, Ca shares edges with 3 Mn, and corners with 6 Pb. Through its 6 Br, Pb shares corners with 6 Ca and 6 Mn. Through its 6 Br, Mn shares edges with 3 Ca, and corners with 6 Pb.", "The formation energy is relative to fcc Ca, fcc Pb, Mn's fitted energy and solid Br₂.", "The CaBr₂ in the mixture lies 7 meV per atom below a measured form, which is in space group Pnnm (COD 4031227).", "The spins lie 7.1 Å or more apart and hardly couple, so they would be paramagnetic at all but the lowest temperatures.", "Occupations of the d shells' natural orbitals, out of 1 for each spin, with U = 1.7 eV on Mn: Mn, majority 1.00 × 3, 0.99 × 2 and minority 0.10 × 2, 0.02 × 3.", "The band gap is indirect, from a point near k = (0.33, 0.33, 0.32) to H. At their nearest, the two edges' k-points lie 0.09 Å⁻¹ apart. The least direct gap lies at H. Here k is in the reciprocal axes of the conventional cell."]}, "run_times": {"relaxation_and_ground_state": ["The learned potential PET-OMat, first guess at the structure, which DFT may not use (18 atoms): 16 s on 4 vCPUs (AMD EPYC).", "r²SCAN+U+rVV10 single point, 5 runs (18 atoms, spin-polarised): from 18 s (12 k-points, light settings) to 32 s (32 k-points) on 4 vCPUs (Intel Xeon), summing to 2.0 min.", "r²SCAN+U+rVV10 single point, 6 runs (spin-polarised): from 8 s (36 atoms, 6 k-points, light settings) to 22 s (36 atoms, 16 k-points, light settings) on 16 vCPUs, summing to 94 s.", "r²SCAN+U+rVV10 relaxation (18 atoms, 32 k-points, spin-polarised, 4 steps): 13 s on 16 vCPUs (Intel Xeon).", "r²SCAN+U+rVV10 single point with band energies, 3 runs (18 atoms, spin-polarised): from 12 s (12 k-points, bands at 11 k-points) to 30 s (75 k-points, bands at 13 k-points) on 16 vCPUs, summing to 72 s.", "r²SCAN+U+rVV10+SOC single point with band energies, 2 runs (18 atoms, 12 k-points): 31 s (bands at 11 k-points) and 36 s (with a search for the band edges over many further k-points) on 16 vCPUs.", "Together these used 75 vCPU-minutes."]}}